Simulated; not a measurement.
{"formula": "Sc2Zn3Al3", "space_group": "Pm", "property": "relaxed structure and formation energy", "method": {"name": "r²SCAN", "program": "dft", "known_error": "On alloys and other crystals with few anions or none in our tests, it missed measured formation enthalpies by 0.05 eV per atom and volumes by 1.5% on average. Its competing phases and elements may have used any of our builds. Put on one zero, their energies agreed within 0.13 meV per atom in nine of ten, but about one magnetic run in fifty ended in another state."}, "notes": ["DFT took every step of the relaxation. No distortion of lower symmetry was looked for, except any that an order of spins or orbitals brings, so the crystal may be unstable against one.", "The hull is built from a list of measured and predicted phases of these elements, in the same method. Most of those were relaxed by a learned potential and then loosely by DFT, which in a few left the potential's cell as it was.", "In our tests the cohesive energies of 22 transition metals missed by 0.4 eV per atom on average, and a compound carries its elements' errors in proportion.", "The states at the Fermi level are averaged over about 0.1 eV.", "A label such as Sc1 counts that element's sites, in the structure's order.", "The formation energy is relative to hcp Sc (ferromagnetic in r²SCAN, unlike the real metal; the moments lower that metal by about 40 meV per Sc atom), hcp Zn and fcc Al."], "caution": "Some of these results are doubtful; see the notes after them.", "structure": {"cell": {"a": 5.813, "b": 4.51, "c": 5.801, "beta": 119.07}, "sites": [["Sc", "1a", 0, 0, 0], ["Sc", "1b", 0.3269, 0.5, 0.6674], ["Zn", "1a", 0.4977, 0, 0.5003], ["Zn", "1a", 0.9828, 0, 0.4919], ["Zn", "1b", 0.8265, 0.5, 0.1687], ["Al", "1a", 0.5118, 0, 0.0226], ["Al", "1b", 0.3459, 0.5, 0.1778], ["Al", "1b", 0.8164, 0.5, 0.6434]], "relaxed_in": "r²SCAN", "before_relaxation": {"source": "a calculated one from the Open Quantum Materials Database", "space_group": "Pm", "cell": {"a": 5.83, "b": 4.571, "c": 5.83, "beta": 119.56}, "sites": [["Sc", "1a", 0, 0, 0], ["Sc", "1b", 0.3314, 0.5, 0.6641], ["Zn", "1a", 0.5015, 0, 0.4959], ["Zn", "1a", 0.9892, 0, 0.4941], ["Zn", "1b", 0.828, 0.5, 0.1685], ["Al", "1a", 0.509, 0, 0.0171], ["Al", "1b", 0.3475, 0.5, 0.1736], ["Al", "1b", 0.822, 0.5, 0.645]]}}, "values": {"formation_energy_eV_per_atom": -0.371, "energy_above_hull_meV_per_atom": 55, "cohesive_energy_eV_per_atom": 3.28, "band_gap_eV": 0.0, "states_at_fermi_level_per_eV_per_atom": 0.43, "unenhanced_sommerfeld_coefficient_mJ_per_K2_per_mol_of_atoms": 1.01, "density_g_per_cm3": 4.59, "volume_Å3_per_atom": 16.61, "magnetic_order": "none", "dimensions_of_bonding": 3, "is_polar": true, "nearest_neighbours_Å": {"Al–Al": 2.76, "Zn–Al": 2.76, "Sc–Zn": 2.82}, "neighbours": {"Sc1 and Sc2": "6 Zn at 2.82 to 2.95 Å and 6 Al at 2.86 to 2.92 Å [anticuboctahedron]", "Zn1": "6 Al at 2.78 to 2.99 Å, 4 Sc (2 at 2.82, 1 at 2.94 and 1 at 2.95 Å) and 2 Zn at 2.84 and 2.97 Å [anticuboctahedron]", "Zn2": "4 Al (2 at 2.76, 1 at 2.77 and 1 at 3.12 Å), 4 Zn (2 at 2.79, 1 at 2.84 and 1 at 2.97 Å) and 4 Sc (2 at 2.85 and 2 at 2.90 Å) [anticuboctahedron]", "Zn3": "6 Al at 2.76 to 3.02 Å, 2 Zn at 2.79 Å and 4 Sc (2 at 2.83, 1 at 2.94 and 1 at 2.95 Å) [anticuboctahedron]", "Al1": "6 Zn at 2.76 to 3.12 Å, 2 Al at 2.77 Å and 4 Sc (2 at 2.89, 1 at 2.90 and 1 at 2.91 Å) [anticuboctahedron]", "Al2": "4 Al (1 at 2.76, 2 at 2.77 and 1 at 3.13 Å), 4 Zn (2 at 2.79, 1 at 2.82 and 1 at 2.99 Å) and 4 Sc (2 at 2.86, 1 at 2.90 and 1 at 2.91 Å) [anticuboctahedron]", "Al3": "2 Al at 2.76 and 3.13 Å, 6 Zn (2 at 2.76, 3 at 2.78 and 1 at 3.02 Å) and 4 Sc (2 at 2.89, 1 at 2.90 and 1 at 2.92 Å) [anticuboctahedron]"}, "shortest_distances_of_other_pairs_Å": {"Sc–Sc": 4.0}, "lowest_mixture_of_other_formulas": [{"formula": "Sc2ZnAl5", "space_group": "Pbam", "share_of_atoms": 0.6, "formation_energy_eV_per_atom": -0.47, "structure_is_by_analogy": true}, {"formula": "ScZn3", "space_group": "Pnma", "share_of_atoms": 0.4, "formation_energy_eV_per_atom": -0.359, "structure_is_by_analogy": true}], "energy_above_that_mixture_meV_per_atom": 55}, "notes_on_the_results": {"notes": ["Started from a learned potential's guess instead, DFT relaxes the crystal into another form, which isn't clearly lower.", "Another structure of this formula, one from Alexandria in space group Pmmm, lies 27 meV per atom below the crystal. That structure has a formation energy of −0.398 eV per atom and 16.7 Å³ per atom, and is listed with 8 atoms in its primitive cell. On its own mesh of k-points, that structure's gap is zero in r²SCAN.", "No lower state came from starting with parallel or opposed spins."]}, "run_times": {"relaxation_and_ground_state": ["The learned potential PET-MAD, first guess at the structure, which DFT may not use (8 atoms): 14 s on 4 vCPUs (AMD EPYC).", "r²SCAN single point, 16 runs (8 atoms): from 16 s (240 k-points, light settings) to 50 s (240 k-points, spin-polarised, light settings) on 4 vCPUs (Intel Xeon), summing to 8.0 min.", "r²SCAN single point, 10 runs: from 7 s (16 atoms, 120 k-points, spin-polarised, light settings) to 25 s (16 atoms, 147 k-points, spin-polarised, light settings) on 16 vCPUs, summing to 2.5 min.", "r²SCAN relaxation, 3 runs (8 atoms): from 11 s (300 k-points, 5 steps) to 24 s (756 k-points, 4 steps) on 16 vCPUs (Intel Xeon), summing to 56 s.", "r²SCAN relaxation (8 atoms, 120 k-points, 5 steps): 28 s on 4 vCPUs (Intel Xeon).", "r²SCAN single point with band energies (8 atoms, 320 k-points, bands at 460 k-points): 14 s on 16 vCPUs (Intel Xeon).", "Together these used 94 vCPU-minutes."]}}